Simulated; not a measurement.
{"material": "amorphous Si₆₉Y₃₁ oxynitride with 50% N", "nominal_atomic_percent": {"N": 29.81, "O": 29.81, "Si": 27.87, "Y": 12.52}, "how_its_cells_were_made": "The learned potential PET-MAD-S 1.6 cooled 6 melts of about 104 atoms (starting temperature 3900 to 4300 K) at 86 to 94 K/ps, with its pressure corrected to DFT's, to 45% of their starting temperature, and then to 300 K in a few ps. VASP, in r²SCAN+rVV10 without spin, then relaxed each glass's atoms and volume at 0 K. Springs kept the hot anions from pairing. So fast a quench leaves more disorder than a real glass has, and the composition may really crystallise or unmix.", "cells": 6, "density": {"method": "The volume that VASP's r²SCAN+rVV10 gave after the learned potential's quench.", "known_error": "It was 4% from the measured density (root mean square) in 45 oxide glasses and dense films.", "g_per_cm3": 3.68}, "thermal_conductivity": {"method": "Calculated by the harmonic theory of Allen and Feldman, in r²SCAN+rVV10 without spin, by our plane-wave PAW DFT code. That relaxed each cell's atoms again at its volume, to 0.003 eV/Å, and found its force constants by perturbation theory, at 500 eV and Γ. They were interpolated to 4×4×4 wavevectors, with the long-ranged forces of the Born charges. A mode's diffusivity sums its couplings to the others by the heat flux, and we gave that sum's delta function a Gaussian's standard deviation of 1.4 meV, which is four spacings of the lower half of the modes. The modes have Bose–Einstein statistics, and the structure is frozen at every temperature. Anharmonicity, the long free paths of sound waves, any electrons' heat and a film's interfaces are left out.", "known_error": "It usually reads low, and it failed its check on films. For about 55 bulk oxide glasses at room temperature, it gave a median 0.8 of the measured value, and 0.65 to 1.1 for eight in ten. About a quarter of those were measured as diffusivities, which we multiplied by our own heat capacities. For 19 oxide and nitride films the median was 0.8 too, but that range was 0.5 to 1.6, and it predicted the changes between one laboratory's films no better than assuming none. In–Zn and In–Ga–Zn oxides read 0.45 to 0.75, and no oxide of Hf or Zr could be checked. Other temperatures are nearly unchecked, and the cold values can be much lower still, as Si₃N₄'s was at 100 K.", "numerical_tests": "In tests on three to fourteen oxide cells each, other k-points, a higher cutoff or HSE06 moved the value at 300 K by under 2%. Twice the atoms moved Al₂O₃'s by 2%, and SiO₂'s by −1 ± 8%. VASP's force constants, with our own sum, agreed within 3% in two cells.", "at_300_k_w_per_m_k": 0.854, "its_standard_error_over_the_cells": 0.02, "by_cell_at_300_k_w_per_m_k": {"1": 0.759, "2": 0.884, "3": 0.856, "4": 0.839, "5": 0.93, "6": 0.859}, "thermal_diffusivity_at_300_k_mm2_per_s": 0.412, "by_temperature_w_per_m_k": {"100 K": 0.39, "150 K": 0.563, "200 K": 0.69, "250 K": 0.784, "300 K": 0.854, "400 K": 0.949, "500 K": 1.01, "600 K": 1.04}}, "minimum_thermal_conductivity": {"method": "Cahill and Pohl's formula, for comparison, with the speeds of sound from Voigt's averages of VASP's r²SCAN+rVV10 elastic constants. For those a learned potential proposed how the ions follow a strain.", "known_error": "For about 75 oxides and nitrides, the value at 300 K was a median 1.0 times the measured one, and 0.7 to 1.6 for eight in ten. Such cells' Young's moduli average about a fifth under the measured ones, so the speeds are probably a tenth low.", "longitudinal_and_transverse_speeds_km_per_s": [6.87, 3.8], "at_300_k_w_per_m_k": 1.2, "at_high_temperature_w_per_m_k": 1.5}, "thermodynamics": {"method": "Our harmonic sums over the same r²SCAN+rVV10 modes of our DFT code, at constant volume.", "known_error": "They weren't checked against measurements. They leave out anharmonicity, expansion, the glass transition and the configurational entropy.", "heat_capacity_j_per_g_k": {"100 K": 0.196, "150 K": 0.313, "200 K": 0.413, "250 K": 0.496, "300 K": 0.563, "400 K": 0.663, "500 K": 0.727, "600 K": 0.769}, "vibrational_entropy_at_300_k_j_per_k_and_mole_of_atoms": 14.6, "zero_point_energy_mev_per_atom": 94.7}, "vibrations": {"method": "Our sums over the same harmonic r²SCAN+rVV10 modes and Allen–Feldman diffusivities of our DFT code, with the cells pooled. A participation ratio is 1 where all atoms share a mode's energy equally.", "known_error": "They weren't checked against measurements. In four cells of various glasses, VASP's wavenumbers agreed within about 5 cm⁻¹ (root mean square). So small a cell describes the lowest band poorly, and overstates a localised mode's participation ratio.", "columns": ["per cent of the modes", "their mean diffusivity in mm²/s", "per cent of the conductivity at 300 K", "their mean participation ratio at Γ", "per cent of the infrared intensity at Γ, by the Born charges of every cell"], "by_wavenumber_per_cm": {"0 to 100": [4.8, 0.792, 14.6, 0.16, 0.7], "100 to 200": [13.4, 0.528, 26.1, 0.28, 3.3], "200 to 300": [13.2, 0.438, 19.9, 0.44, 4.5], "300 to 400": [12.8, 0.392, 15.3, 0.44, 5.2], "400 to 500": [11.9, 0.351, 11.1, 0.42, 9.0], "500 to 600": [8.8, 0.284, 5.6, 0.35, 7.7], "600 to 700": [6.1, 0.206, 2.3, 0.26, 6.2], "700 to 800": [6.6, 0.172, 1.7, 0.22, 10.9], "800 to 900": [7.1, 0.17, 1.4, 0.18, 19.1], "900 to 1000": [6.8, 0.206, 1.2, 0.16, 16.1], "1000 to 1100": [5.2, 0.201, 0.7, 0.11, 11.4], "1100 to 1200": [2.8, 0.162, 0.2, 0.06, 4.8], "1200 to 1300": [0.4, 0.064, 0.0, 0.03, 1.0], "1300 to 1400": [0.1, 0.01, 0.0, 0.01, 0.2]}}, "dielectric_response": {"method": "Perturbation theory in r²SCAN+rVV10 by our DFT code, on a shifted 2×2×2 mesh, with the ions' part from the harmonic modes at Γ. One soft mode can dominate that part in a cell, so these are medians over every cell.", "known_error": "These weren't themselves checked against measurements. In 356 oxide cells both constants were a median 2% above those of a method in VASP, whose static constant erred by about 25% against measured oxides. That one was 1.6 to 1.8 times too high for five of nine films with much La or Zr, and only 0.4 to 0.6 of the four highest measured constants, those of Nb₂O₅, SrTa₂O₆, LaLuO₃ and a bismuth borate.", "electronic_dielectric_constant": 3.73, "static_dielectric_constant": 11.4, "mean_born_charges_e": {"N": -2.42, "O": -2.09, "Si": 3.16, "Y": 3.67}}, "run_times": ["r²SCAN+rVV10 relaxation, perturbation theory with a field and Allen–Feldman sums in our DFT code, 6 runs (104 atoms): 375 to 710 s each on 16 vCPUs (AMD EPYC, Intel Xeon)."]}